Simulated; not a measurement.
{"formula": "Ga2CrMoO6", "space_group": "C2/c", "property": "altermagnetism and spin splitting", "method": {"name": "r²SCAN+U (U = 1 eV on Cr and 2.7 eV on Mo)", "program": "dft", "known_error": "Its classing of a given order agreed with a second analysis for all 137 antiferromagnets in our tests, so it is as sure as the calculated order and structure."}, "notes": ["These values belong to the calculated collinear order, which may well not be the real one, and another order would have others.", "In the calculated order, spins are opposed in all of the Cr–Mo pairs at 3.08 Å and in none of the Cr–Cr pairs at 3.11 Å. The real crystal's pattern can be another.", "The remaining notes are on the crystal's structure and ground state.", "The gap in r²SCAN+U may be too narrow, but a U on Mo or W can also open a gap in a crystal that is really a metal.", "r²SCAN+U can choose the wrong magnetic order, or give one to a crystal that really has none."], "values": {"is_altermagnet": false, "largest_spin_moment_within_a_sphere_μB": 2.4}, "structure": {"cell": {"a": 9.673, "b": 8.916, "c": 5.314, "beta": 100.68}, "sites": [["Ga", "8f", 0.1916, 0.0929, 0.3077], ["Cr", "4e", 0, 0.4093, 0.25], ["Mo", "4e", 0, 0.7653, 0.25], ["O", "8f", 0.1107, 0.4183, 0.6134], ["O", "8f", 0.1153, 0.2564, 0.1286], ["O", "8f", 0.1338, 0.0755, 0.6168]], "relaxed_in": "r²SCAN+U (U = 1 eV on Cr and 2.7 eV on Mo)", "starting_structure": "a calculated one from the Alexandria database"}, "ground_state": {"method": "r²SCAN+U", "program": "dft", "energy_above_hull_meV_per_atom": 7, "magnetic_order": "antiferromagnetic"}, "notes_on_the_results": {"notes": ["It isn't an altermagnet, since a translation takes one spin's atoms to the other's, which makes the two spins' bands the same at every k-point. None of the orders that were searched is one."]}}